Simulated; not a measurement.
{"formula": "Ba2PaAs3", "space_group": "C2/m", "property": "effective masses", "method": {"name": "r²SCAN+rVV10 without spin–orbit coupling or phonons, as the bare bands' conductivity masses, averaged over each edge's carriers at 300 K", "program": "The DFT code and BoltzTraP2 26.3.1", "known_error": "We have no test on f bands, whose masses depend strongly on the functional."}, "notes": ["A carrier's mass is the harmonic mean over directions.", "The distance to the next band is the least at one k-point, among the states within 0.1 eV of the edge.", "In reality an actinide's 5f bands are much changed by spin–orbit coupling and by correlation, which are left out, so the figures for any edge that is made of them are only a rough guide.", "Coordinates of k are in the reciprocal axes of the conventional cell.", "The remaining notes are on the crystal's structure and ground state.", "Few compounds of Pa have been made, so a missing competing phase is likelier than usual."], "caution": "Some of these results are doubtful; see the notes after them.", "structure": {"cell": {"a": 7.685, "b": 13.291, "c": 7.888, "beta": 109.04}, "sites": [["Ba", "2a", 0, 0, 0], ["Ba", "2d", 0, 0.5, 0.5], ["Ba", "4g", 0, 0.3405, 0], ["Pa", "4h", 0, 0.1677, 0.5], ["As", "4i", 0.2002, 0, 0.7074], ["As", "8j", 0.2441, 0.1848, 0.289]], "relaxed_in": "r²SCAN+rVV10", "starting_structure": "a calculated one from the Alexandria database"}, "values": {"electron_mass_mₑ": 0.71, "electron_masses_by_direction_mₑ": {"at 6° from [101]": 0.53, "along b": 0.63, "at 5° from [10−1]": 1.4}, "electron_density_of_states_mass_mₑ": 0.85, "effective_density_of_conduction_states_at_300_K_per_cm3": 2e+19, "conduction_bottom_at": "zone-boundary point k = (0, 1, 0)", "distance_to_the_next_conduction_band_eV": 0.21, "hole_mass_mₑ": 1.4, "hole_masses_by_direction_mₑ": {"along [10−1]": 0.71, "along [101]": 2.4, "along b": 3.1}, "hole_density_of_states_mass_mₑ": 2.6, "effective_density_of_valence_states_at_300_K_per_cm3": 1.1e+20, "valence_top_at": "Γ", "distance_to_the_next_valence_band_eV": 0.05}, "ground_state": {"method": "r²SCAN+rVV10", "program": "dft", "energy_above_hull_meV_per_atom": 0, "magnetic_order": "none"}, "notes_on_the_results": {"notes": ["HSE06 puts the valence top near k = (0.53, 0, −0.53), so the holes' masses may differ from these.", "The remaining notes are on the crystal's structure and ground state.", "At its size, the gap in r²SCAN+rVV10 is typically 20 to 40% too narrow, by our tests, and can be under half the real one."]}, "run_times": {"this_property": ["r²SCAN+rVV10 single point with band energies, 5 runs (12 atoms, 63 k-points): from 12 s (bands at 52 k-points) to 78 s (bands at 320 k-points) on 16 vCPUs, summing to 3.0 min.", "BoltzTraP2, band interpolation and Boltzmann transport (12 atoms, 11 bands, 575 irreducible k-points): 7 s on 4 vCPUs (Intel Xeon).", "Together these used 48 vCPU-minutes."]}}